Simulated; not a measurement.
{"material": "amorphous Al₀.₈Zn₀.₂O₁.₄ on monolayer WS₂", "family": "amorphous insulators on monolayer channels", "design": {"channel": "WS2", "host": "Al", "guest": "Zn", "share": 0.2, "nitrogen": 0}, "what": "one periodic stack of amorphous Al₀.₈Zn₀.₂O₁.₄ and monolayer WS₂, with two interfaces", "formula": "Al48W12Zn12H8O88S24", "method": "A stack is periodic, with one perfect trigonal prismatic sheet of 12 formula units between the two faces of a film of the insulator. The film was melted and quenched alone by the learned potential PET-MAD, with every mass set to 25 u, and four hydrogens on each face, which extra anions balance (two H₂O in an oxide). Restraints kept it within 21 Å, the anions apart, and each hydrogen on an anion near its face. That potential, with D3's dispersion, laid the sheet on the film and set the stack's height. Then r²SCAN+rVV10 relaxed its atoms for up to about eight steps at Γ, and r²SCAN at one other k-point lined up the sheet and the film's middle by the potentials at their atoms. The insulator's edges are medians over 6 cells of the glass alone, which PET-MAD quenched and r²SCAN relaxed. They are from PBE0 with 1/ε∞ of exact exchange, in one snapshot of PET-MAD's zero-point and 300 K vibrations. The sheet is cut from the 2H crystal, as r²SCAN+rVV10 relaxes that. Its edges are the free sheet's in HSE06, each moved as spin–orbit coupling moves r²SCAN's. The code is our DFT code, but for the crystal, the spin–orbit shifts and the glass's ε∞, which are VASP's.", "check_against_measurements": {"summary": "This method failed its check, against 20 barriers for holes by photoemission on MoS₂ and WS₂ of one or more layers. A change of insulator was 1.31 eV off (root mean square), where 0.5 was allowed and predicting no change gives 1.28. The values were 1.0 eV off, and the worst, one each of TiO₂ and ZnO, 2.5 eV. Three changes of channel on silica were 0.95 eV off, against 0.57. Six conduction edges by internal photoemission were from 0.4 eV too low to 1.4 eV too high. These figures are from before hydrogen was tethered to the anions in the melt. The channel's gap, which the barrier for electrons subtracts, is unchecked, as are the density, the permittivity and the bonds.", "properties": {}}, "caveats": ["The barriers rest on the dipoles of the film's faces, which the potential and the assumed amount of hydrogen set, and the standard errors leave that out. The potential feels no long-range field, and nothing keeps a film unpolarised. So a stack's barriers are for the film's middle, between faces whose own can differ by 2 eV. An insulator that is grown on a sheet may meet it quite differently, and its screening of the sheet's gap isn't included.", "A stack has a gap if r²SCAN gives it over 0.3 eV at its one k-point. The others are averaged in, and the mean is unsound if they are the majority.", "By our own rule, a cell is partly crystallised if its cations' strongest Bragg peak is over half a perfect crystal's. Glassy ones have 0.15 to 0.4 of it, and some lie between.", "The hybrid's gaps of these glasses can miss those of real films by about 2 eV either way. Silica's is 9.9 eV against a measured 8.9 (Afanas'ev and Stesmans, 2000).", "The quick quench leaves defects in some films, such as molecules of water, or silicon with under four anions."], "against_photoemission": "This very pair wasn't compared. In the check's Al₂O₃ on monolayer WS₂, the barrier for holes is 0.32 eV above one group's measured value. This design may miss by another amount.", "this_stack": {"electron_barrier_ev": 1.37, "hole_barrier_ev": 2.993, "r2scan_gap_at_one_k_point_ev": 2.465}, "mean_of_all_stacks": {"electron_barrier_ev": 1.305, "hole_barrier_ev": 3.057, "percent_with_a_gap": 100.0}, "partly_crystallised": false, "strongest_bragg_peak_of_the_cations": 0.21, "closest_pair_across_without_hydrogen": {"atoms": "S–O", "angstrom": 2.94}, "hydrogens_on_no_anion": 0, "quench_ps": 15.0, "structure_from_learned_potential": {"lattice_angstrom": [[10.97, 0.0, 0.0], [-5.485, 9.5, 0.0], [0.0, 0.0, 27.13]], "sites_fractional": [["W", 0.1715, 0.6577, 0.0503], ["S", 0.8386, 0.3243, 0.9926], ["S", 0.8383, 0.3256, 0.1079], ["W", 0.3389, 0.9915, 0.0504], ["S", 0.0055, 0.6569, 0.992], ["S", 0.0043, 0.6584, 0.1074], ["W", 0.1719, 0.1587, 0.0501], ["S", 0.8388, 0.8249, 0.9916], ["S", 0.8395, 0.8248, 0.1048], ["W", 0.338, 0.4908, 0.0504], ["S", 0.0058, 0.159, 0.9922], ["S", 0.0042, 0.1567, 0.1077], ["W", 0.5053, 0.8247, 0.0503], ["S", 0.1716, 0.4912, 0.9928], ["S", 0.1718, 0.4917, 0.1081], ["W", 0.5048, 0.3243, 0.0498], ["S", 0.1728, 0.9921, 0.9927], ["S", 0.1709, 0.9907, 0.1074], ["W", 0.6714, 0.6573, 0.0492], ["S", 0.3383, 0.325, 0.9925], ["S", 0.3389, 0.3246, 0.1077], ["W", 0.8388, 0.9921, 0.0491], ["S", 0.5032, 0.6573, 0.9929], ["S", 0.5068, 0.6587, 0.1076], ["W", 0.6718, 0.1579, 0.0502], ["S", 0.3386, 0.8246, 0.9932], ["S", 0.3387, 0.825, 0.108], ["W", 0.8384, 0.4913, 0.0498], ["S", 0.505, 0.1571, 0.9925], ["S", 0.5051, 0.1585, 0.1077], ["W", 0.0059, 0.8239, 0.0491], ["S", 0.6719, 0.4909, 0.9918], ["S", 0.6713, 0.4919, 0.1068], ["W", 0.0052, 0.3246, 0.0504], ["S", 0.6707, 0.991, 0.9923], ["S", 0.6728, 0.991, 0.1075], ["Al", 0.9273, 0.8137, 0.4091], ["O", 0.7749, 0.1111, 0.3467], ["O", 0.2379, 0.9432, 0.6875], ["O", 0.5103, 0.6113, 0.501], ["Al", 0.5208, 0.8056, 0.2748], ["O", 0.7668, 0.5236, 0.6451], ["O", 0.0351, 0.992, 0.2652], ["O", 0.6991, 0.8224, 0.677], ["O", 0.8304, 0.631, 0.8125], ["O", 0.4111, 0.2585, 0.5094], ["Al", 0.2916, 0.418, 0.6195], ["Al", 0.0686, 0.1085, 0.6359], ["Al", 0.1738, 0.2887, 0.7296], ["O", 0.2284, 0.5919, 0.5086], ["O", 0.0675, 0.6987, 0.6429], ["Al", 0.5586, 0.8329, 0.8604], ["O", 0.1865, 0.2638, 0.8056], ["O", 0.5318, 0.5642, 0.3648], ["O", 0.1183, 0.6933, 0.8196], ["Al", 0.4789, 0.2242, 0.456], ["O", 0.8051, 0.5867, 0.2122], ["O", 0.1633, 0.5701, 0.7044], ["O", 0.9118, 0.3654, 0.6542], ["Al", 0.2261, 0.666, 0.6457], ["O", 0.1059, 0.9288, 0.4376], ["Al", 0.1877, 0.1439, 0.2879], ["O", 0.7337, 0.73, 0.5867], ["Al", 0.6165, 0.0246, 0.4824], ["O", 0.3041, 0.4017, 0.3963], ["Zn", 0.4111, 0.8616, 0.3896], ["Al", 0.038, 0.3378, 0.8179], ["O", 0.4264, 0.2135, 0.6951], ["O", 0.7855, 0.8095, 0.2073], ["O", 0.0913, 0.4899, 0.2468], ["O", 0.5494, 0.4442, 0.2556], ["O", 0.2153, 0.4909, 0.8335], ["O", 0.355, 0.158, 0.2832], ["O", 0.052, 0.0847, 0.5043], ["Al", 0.0446, 0.0844, 0.7963], ["Al", 0.7255, 0.4439, 0.3934], ["Al", 0.1147, 0.479, 0.5513], ["O", 0.3799, 0.6902, 0.4215], ["O", 0.4006, 0.7269, 0.6738], ["Zn", 0.4804, 0.4033, 0.7016], ["Al", 0.8909, 0.2626, 0.3822], ["O", 0.5911, 0.9502, 0.6099], ["Zn", 0.1897, 0.8969, 0.8257], ["O", 0.6625, 0.7877, 0.8924], ["O", 0.9876, 0.218, 0.4275], ["O", 0.3857, 0.7777, 0.8752], ["Al", 0.8559, 0.4393, 0.6104], ["Al", 0.6907, 0.9405, 0.3743], ["O", 0.533, 0.6665, 0.2478], ["Al", 0.6425, 0.5552, 0.6118], ["Al", 0.9777, 0.8237, 0.2941], ["O", 0.5859, 0.3638, 0.3474], ["O", 0.8089, 0.6293, 0.3898], ["O", 0.289, 0.9471, 0.8908], ["O", 0.5851, 0.403, 0.4375], ["O", 0.6463, 0.5034, 0.739], ["O", 0.0441, 0.3289, 0.3437], ["Zn", 0.7103, 0.7283, 0.5146], ["O", 0.9279, 0.7449, 0.7238], ["O", 0.3051, 0.3895, 0.5565], ["O", 0.2179, 0.1359, 0.6051], ["O", 0.4955, 0.4884, 0.83], ["Al", 0.7089, 0.9113, 0.7597], ["O", 0.322, 0.9489, 0.3601], ["Al", 0.9577, 0.1735, 0.4931], ["Al", 0.9921, 0.4221, 0.71], ["O", 0.3482, 0.0159, 0.783], ["O", 0.7321, 0.2893, 0.5768], ["Al", 0.9412, 0.5537, 0.8069], ["Zn", 0.2214, 0.1865, 0.5395], ["Al", 0.299, 0.0789, 0.7317], ["O", 0.3809, 0.8384, 0.2636], ["O", 0.9946, 0.5462, 0.5663], ["O", 0.5759, 0.1638, 0.4888], ["Al", 0.0654, 0.3369, 0.2783], ["O", 0.1657, 0.2873, 0.6632], ["Zn", 0.3867, 0.4828, 0.2686], ["O", 0.6761, 0.9616, 0.2592], ["Al", 0.4609, 0.4401, 0.5245], ["O", 0.7889, 0.8547, 0.3837], ["Al", 0.3943, 0.6866, 0.487], ["Al", 0.8089, 0.5612, 0.7104], ["Zn", 0.3984, 0.0048, 0.2921], ["Al", 0.2627, 0.6699, 0.8308], ["O", 0.4491, 0.0845, 0.5781], ["O", 0.4727, 0.4927, 0.64], ["O", 0.2815, 0.7887, 0.5929], ["Al", 0.1328, 0.2669, 0.3836], ["O", 0.2047, 0.3038, 0.2667], ["O", 0.9537, 0.1551, 0.8381], ["Al", 0.5732, 0.8724, 0.6671], ["O", 0.6945, 0.7496, 0.7823], ["Zn", 0.2058, 0.6743, 0.2793], ["Al", 0.3313, 0.6228, 0.7274], ["O", 0.1555, 0.1371, 0.3534], ["O", 0.9049, 0.2021, 0.2549], ["O", 0.8912, 0.9815, 0.76], ["Zn", 0.3501, 0.0938, 0.6353], ["O", 0.6137, 0.1879, 0.2783], ["Zn", 0.8628, 0.9929, 0.2396], ["Al", 0.5691, 0.2477, 0.5498], ["Al", 0.6497, 0.5763, 0.7979], ["O", 0.0496, 0.7244, 0.2677], ["Al", 0.7358, 0.13, 0.2825], ["O", 0.0066, 0.3013, 0.5385], ["Zn", 0.4791, 0.9533, 0.7732], ["Al", 0.33, 0.4326, 0.811], ["Al", 0.457, 0.3771, 0.3874], ["O", 0.865, 0.8004, 0.4735], ["Al", 0.3833, 0.5894, 0.3713], ["O", 0.8983, 0.0627, 0.612], ["Al", 0.1008, 0.732, 0.5769], ["O", 0.9339, 0.408, 0.8331], ["O", 0.3619, 0.1814, 0.4078], ["Al", 0.0349, 0.9175, 0.4966], ["O", 0.9011, 0.4927, 0.7424], ["O", 0.7872, 0.717, 0.2962], ["Al", 0.682, 0.6329, 0.2405], ["O", 0.4785, 0.8702, 0.5125], ["O", 0.2082, 0.5191, 0.6102], ["O", 0.3791, 0.7275, 0.7794], ["O", 0.1591, 0.1184, 0.7363], ["O", 0.5991, 0.439, 0.5601], ["Al", 0.4479, 0.9209, 0.5735], ["O", 0.0845, 0.8537, 0.5446], ["Zn", 0.8087, 0.1583, 0.5815], ["Al", 0.8856, 0.8103, 0.7798], ["O", 0.0386, 0.8642, 0.3541], ["O", 0.6044, 0.975, 0.4218], ["O", 0.336, 0.4613, 0.7416], ["O", 0.8232, 0.3644, 0.3991], ["O", 0.0328, 0.317, 0.7494], ["Al", 0.2082, 0.012, 0.3832], ["O", 0.5428, 0.813, 0.3411], ["Al", 0.8168, 0.8785, 0.6286], ["O", 0.0358, 0.9272, 0.8169], ["O", 0.6081, 0.9651, 0.723], ["Al", 0.7075, 0.6851, 0.3541], ["O", 0.7779, 0.0714, 0.5082], ["O", 0.2984, 0.5744, 0.3148], ["O", 0.6409, 0.957, 0.8152], ["Al", 0.5383, 0.2978, 0.2862], ["Al", 0.0597, 0.8301, 0.6779], ["O", 0.9888, 0.9218, 0.6484], ["H", 0.9774, 0.6596, 0.2443], ["H", 0.7639, 0.4945, 0.1987], ["H", 0.8542, 0.8019, 0.1875], ["H", 0.0219, 0.4766, 0.2225], ["H", 0.6212, 0.7129, 0.9162], ["H", 0.3314, 0.8852, 0.894], ["H", 0.8517, 0.1043, 0.8397], ["H", 0.2374, 0.9404, 0.9206]]}, "structure_after_r2scan": {"lattice_angstrom": [[10.97, 0.0, 0.0], [-5.485, 9.5, 0.0], [0.0, 0.0, 27.13]], "sites_fractional": [["W", 0.1516, 0.5755, 0.0516], ["S", 0.8181, 0.2418, 0.9936], ["S", 0.8181, 0.2425, 0.1094], ["W", 0.3187, 0.909, 0.0519], ["S", 0.9852, 0.5746, 0.9932], ["S", 0.9846, 0.5754, 0.1092], ["W", 0.1512, 0.0763, 0.0517], ["S", 0.818, 0.7419, 0.9926], ["S", 0.8182, 0.7413, 0.1071], ["W", 0.3181, 0.4088, 0.0515], ["S", 0.9853, 0.0765, 0.9934], ["S", 0.9834, 0.0747, 0.1094], ["W", 0.4849, 0.7427, 0.0514], ["S", 0.1514, 0.4089, 0.9936], ["S", 0.1516, 0.4089, 0.1095], ["W", 0.4845, 0.2418, 0.0515], ["S", 0.1517, 0.9096, 0.9944], ["S", 0.1503, 0.9081, 0.1093], ["W", 0.6511, 0.5749, 0.0506], ["S", 0.3179, 0.2421, 0.9936], ["S", 0.3182, 0.2425, 0.1095], ["W", 0.8178, 0.9089, 0.0507], ["S", 0.4838, 0.5756, 0.9934], ["S", 0.4858, 0.5759, 0.1091], ["W", 0.6514, 0.0754, 0.0516], ["S", 0.3179, 0.7425, 0.9938], ["S", 0.3185, 0.7421, 0.1097], ["W", 0.8181, 0.4087, 0.0512], ["S", 0.485, 0.0753, 0.9938], ["S", 0.4852, 0.0758, 0.1097], ["W", 0.9845, 0.7411, 0.0508], ["S", 0.651, 0.4076, 0.9932], ["S", 0.6513, 0.409, 0.1089], ["W", 0.9847, 0.2423, 0.0516], ["S", 0.6508, 0.9093, 0.9932], ["S", 0.6521, 0.9088, 0.1092], ["Al", 0.9303, 0.834, 0.4096], ["O", 0.7806, 0.1333, 0.3461], ["O", 0.243, 0.9604, 0.6881], ["O", 0.5161, 0.6334, 0.5024], ["Al", 0.5275, 0.8299, 0.2742], ["O", 0.7728, 0.5428, 0.645], ["O", 0.0417, 0.0128, 0.2654], ["O", 0.7058, 0.8594, 0.6818], ["O", 0.8346, 0.6494, 0.8127], ["O", 0.4176, 0.2806, 0.51], ["Al", 0.2975, 0.4391, 0.6207], ["Al", 0.0734, 0.1267, 0.6363], ["Al", 0.1755, 0.3035, 0.7293], ["O", 0.2363, 0.6131, 0.5096], ["O", 0.0739, 0.7175, 0.6443], ["Al", 0.5384, 0.8163, 0.8403], ["O", 0.1862, 0.2767, 0.8051], ["O", 0.5354, 0.5846, 0.3642], ["O", 0.1254, 0.7093, 0.8155], ["Al", 0.4835, 0.2451, 0.4563], ["O", 0.8062, 0.6089, 0.2102], ["O", 0.1741, 0.5915, 0.7075], ["O", 0.9223, 0.3887, 0.654], ["Al", 0.2334, 0.6887, 0.6481], ["O", 0.1086, 0.9483, 0.4383], ["Al", 0.1937, 0.1651, 0.2878], ["O", 0.7329, 0.7513, 0.5904], ["Al", 0.6228, 0.0465, 0.482], ["O", 0.308, 0.4212, 0.3964], ["Zn", 0.4171, 0.8823, 0.3889], ["Al", 0.0362, 0.3497, 0.8182], ["O", 0.4349, 0.2312, 0.6945], ["O", 0.7938, 0.8357, 0.2063], ["O", 0.0978, 0.512, 0.2464], ["O", 0.5559, 0.4673, 0.2555], ["O", 0.2133, 0.499, 0.8355], ["O", 0.3612, 0.1799, 0.2832], ["O", 0.0571, 0.105, 0.5052], ["Al", 0.0475, 0.0987, 0.7963], ["Al", 0.7298, 0.4648, 0.3935], ["Al", 0.1229, 0.5008, 0.5525], ["O", 0.3862, 0.7107, 0.4214], ["O", 0.4083, 0.7526, 0.6772], ["Zn", 0.4841, 0.4194, 0.7035], ["Al", 0.896, 0.2838, 0.3822], ["O", 0.5944, 0.9668, 0.6081], ["Zn", 0.1992, 0.9153, 0.8243], ["O", 0.6244, 0.7486, 0.8742], ["O", 0.9922, 0.2385, 0.4278], ["O", 0.3884, 0.7973, 0.8721], ["Al", 0.8628, 0.46, 0.6105], ["Al", 0.6967, 0.9631, 0.3738], ["O", 0.5388, 0.6901, 0.2473], ["Al", 0.6466, 0.5737, 0.6129], ["Al", 0.9828, 0.8451, 0.2945], ["O", 0.5899, 0.3841, 0.3474], ["O", 0.8121, 0.6501, 0.3897], ["O", 0.2967, 0.9617, 0.8891], ["O", 0.5889, 0.4236, 0.4374], ["O", 0.6525, 0.522, 0.739], ["O", 0.0491, 0.349, 0.3438], ["Zn", 0.7154, 0.7521, 0.5173], ["O", 0.9318, 0.7618, 0.7237], ["O", 0.3108, 0.409, 0.558], ["O", 0.2204, 0.1492, 0.6053], ["O", 0.4947, 0.4842, 0.8265], ["Al", 0.7169, 0.9295, 0.7509], ["O", 0.3261, 0.9687, 0.3602], ["Al", 0.9639, 0.1947, 0.4935], ["Al", 0.0004, 0.443, 0.7103], ["O", 0.3614, 0.0425, 0.7829], ["O", 0.7384, 0.3106, 0.5771], ["Al", 0.9446, 0.5713, 0.8061], ["Zn", 0.2279, 0.2062, 0.5402], ["Al", 0.306, 0.0986, 0.7312], ["O", 0.3864, 0.8616, 0.2638], ["O", 0.0017, 0.5668, 0.5668], ["O", 0.5819, 0.1854, 0.4888], ["Al", 0.0737, 0.3603, 0.2784], ["O", 0.1697, 0.3054, 0.6629], ["Zn", 0.3938, 0.5052, 0.2682], ["O", 0.6823, 0.9851, 0.2583], ["Al", 0.466, 0.4616, 0.5253], ["O", 0.7932, 0.8757, 0.3836], ["Al", 0.4007, 0.708, 0.4868], ["Al", 0.8137, 0.5785, 0.7105], ["Zn", 0.4057, 0.0282, 0.2925], ["Al", 0.2609, 0.6779, 0.832], ["O", 0.4551, 0.105, 0.5776], ["O", 0.4779, 0.512, 0.6416], ["O", 0.2877, 0.8101, 0.5943], ["Al", 0.1366, 0.286, 0.3837], ["O", 0.2124, 0.3261, 0.2672], ["O", 0.9516, 0.1665, 0.8371], ["Al", 0.575, 0.9036, 0.6672], ["O", 0.6966, 0.7658, 0.7785], ["Zn", 0.2121, 0.6964, 0.2791], ["Al", 0.3437, 0.6397, 0.7291], ["O", 0.1606, 0.1575, 0.3533], ["O", 0.9133, 0.2246, 0.2548], ["O", 0.8982, 0.9979, 0.7587], ["Zn", 0.3558, 0.1115, 0.635], ["O", 0.6207, 0.2114, 0.2776], ["Zn", 0.8703, 0.0166, 0.24], ["Al", 0.576, 0.2692, 0.5498], ["Al", 0.6524, 0.5943, 0.7987], ["O", 0.0542, 0.7445, 0.2686], ["Al", 0.7432, 0.1535, 0.2816], ["O", 0.0143, 0.3231, 0.5391], ["Zn", 0.5197, 0.0227, 0.7757], ["Al", 0.3309, 0.4443, 0.8111], ["Al", 0.4608, 0.3968, 0.3874], ["O", 0.8667, 0.8207, 0.4746], ["Al", 0.3861, 0.6078, 0.3713], ["O", 0.9029, 0.0837, 0.613], ["Al", 0.1068, 0.752, 0.5781], ["O", 0.9364, 0.4256, 0.833], ["O", 0.3652, 0.201, 0.4085], ["Al", 0.0376, 0.9365, 0.4974], ["O", 0.9061, 0.5104, 0.7421], ["O", 0.7921, 0.7395, 0.2959], ["Al", 0.6876, 0.6574, 0.2399], ["O", 0.4829, 0.8918, 0.5115], ["O", 0.2161, 0.5423, 0.6119], ["O", 0.4026, 0.721, 0.7864], ["O", 0.1655, 0.1361, 0.7353], ["O", 0.6054, 0.4613, 0.5606], ["Al", 0.4517, 0.9407, 0.5723], ["O", 0.0863, 0.8707, 0.5452], ["Zn", 0.8196, 0.1836, 0.5812], ["Al", 0.8885, 0.8266, 0.7795], ["O", 0.0425, 0.8844, 0.3546], ["O", 0.611, 0.9971, 0.4215], ["O", 0.3381, 0.4726, 0.7408], ["O", 0.8289, 0.3866, 0.3987], ["O", 0.0358, 0.3338, 0.7493], ["Al", 0.2117, 0.031, 0.3837], ["O", 0.5487, 0.8371, 0.3404], ["Al", 0.8189, 0.9014, 0.6312], ["O", 0.042, 0.9423, 0.8159], ["O", 0.6178, 0.0049, 0.7206], ["Al", 0.7112, 0.7063, 0.3538], ["O", 0.7838, 0.0934, 0.5084], ["O", 0.3019, 0.5945, 0.3149], ["O", 0.6478, 0.9735, 0.8096], ["Al", 0.544, 0.3201, 0.286], ["Al", 0.0643, 0.8493, 0.6786], ["O", 0.9903, 0.94, 0.65], ["H", 0.9852, 0.6814, 0.2442], ["H", 0.7626, 0.5109, 0.2018], ["H", 0.8632, 0.8273, 0.1871], ["H", 0.0324, 0.4979, 0.2204], ["H", 0.5733, 0.6828, 0.9], ["H", 0.3436, 0.9006, 0.8887], ["H", 0.8493, 0.1125, 0.8378], ["H", 0.2374, 0.9374, 0.918]]}, "definitions": "The barrier for holes is the channel's valence edge less the insulator's, and that for electrons is the insulator's conduction edge less the channel's. By our own rule, the glass's valence edge passes over one filled level for every 20 anions, which in oxides usually puts it 0.2 to 0.7 eV under the highest, and with nitrogen can put it further. Its conduction edge passes over up to as many empty levels that are spread over fewer than ten atoms.", "run_times": ["r²SCAN and HSE06 on the channel in our DFT code, 2 runs (3 to 12 atoms): 22 to 28 s each on 16 vCPUs (AMD EPYC, Intel Xeon).", "melt, quench and vibrations of the glass with PET-MAD, 6 runs (132 atoms): 2,350 to 3,470 s each on 4 vCPUs (AMD EPYC).", "r²SCAN relaxation of the glass in our DFT code, 6 runs (132 atoms): 108 to 522 s each on 16 vCPUs (AMD EPYC, Intel Xeon).", "levels of the glass in our DFT code, once with HSE06 and twice with dielectric-dependent PBE0, 6 runs (132 atoms): 245 to 534 s each on 16 vCPUs (AMD EPYC, Intel Xeon).", "melt and quench of the film with PET-MAD, 16 runs (156 atoms): 2,107 to 2,993 s each on 4 vCPUs (AMD EPYC).", "relaxation of the sheet on the film with PET-MAD and D3, 16 runs (192 atoms): 374 to 849 s each on 4 vCPUs (AMD EPYC).", "r²SCAN+rVV10 relaxation of the stack in our DFT code, 16 runs (192 atoms): 47 to 209 s each on 16 vCPUs (AMD EPYC, Intel Xeon)."]}